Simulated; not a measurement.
{"formula": "LiCeOSe", "space_group": "P4/nmm", "property": "orbital make-up of the electronic states", "method": {"name": "r²SCAN, with Löwdin's projections of the states", "program": "our DFT code", "known_error": "In our tests on 61 crystals, our DFT code and VASP agreed within 0.05 eV on a centre and 1 point on a share nine times in ten, but another choice of orbitals often changes a share by 10 to 60% of itself, and typically moves a centre by 0.1 eV, or by 0.3 for an early metal's d and 0.7 for a metal's p."}, "notes": ["Our DFT code projects the states on free atoms' orbitals, made orthogonal by Löwdin's method, and our own script averages over energy, so counts and shares are approximate.", "A shell's centre is the mean energy of the middle 80% of its filled states, over all its element's atoms, and its marks are the means around their 10% and 90% points. Its count includes its share of the bonds, so a formally empty shell has one too.", "What a shell has below the lowest energy that is counted, as in the 2s bands of N, O and F, is left out, so its count can be short.", "Energies are from the valence-band top, and states are counted down to −12 eV. A shell may have gaps between its marks, so its centre is a mean and needn't be a level. Weight in a distant band can pull a mark far out, and the centre too.", "The shares of the highest filled and the lowest empty state are means over any states that are degenerate with them. Those within 0.3 eV can differ, since a flatter band nearby can outweigh that state.", "The rest of the states lies in shells that aren't named, such as most elements' outer s, or in no orbital, as between the atoms. Most metals' empty p shells aren't projected on, so their neighbours' counts and shares take in part of that weight.", "The d shell of Ce is wide enough to take in part of the neighbours' states, so its weight in the filled states can be too high.", "These states are calculated without spin–orbit coupling, which would split Ce 4f and Se 4p.", "The remaining notes are on the crystal's structure and ground state.", "r²SCAN leaves the 4f electron of trivalent Ce at the Fermi level, which can make an insulator a metal. A partly filled 4f shell has several states in r²SCAN, and a calculation can end in one that is up to 0.1 eV per atom above the lowest.", "Beside the open 4f shell of trivalent Ce, Eu or Yb, the gap in r²SCAN usually opens at the 4f levels, and was 4 to 8 times too narrow in our tests on five oxides.", "r²SCAN can choose the wrong magnetic order, or give one to a crystal that really has none."], "caution": "The crystal's structure or ground state is in some doubt; see the notes after the results.", "structure": {"origin_choice": 2, "cell": {"a": 4.055, "c": 9.016}, "sites": [["Li", "2a", 0.75, 0.25, 0], ["Ce", "2c", 0.25, 0.25, 0.3672], ["O", "2b", 0.75, 0.25, 0.5], ["Se", "2c", 0.25, 0.25, 0.8282]], "relaxed_in": "r²SCAN", "starting_structure": "a calculated one from the Open Quantum Materials Database"}, "values": {"filled_shells": {"Ce 5d": {"electrons_per_atom": 1.2, "centre_eV": -4.91, "lower_mark_eV": -5.6, "upper_mark_eV": -3.4}, "Ce 4f": {"electrons_per_atom": 1.2, "centre_eV": -0.51, "lower_mark_eV": -4.1, "upper_mark_eV": 0.0}, "O 2p": {"electrons_per_atom": 4.7, "centre_eV": -4.78, "lower_mark_eV": -5.6, "upper_mark_eV": -3.6}, "Se 4p": {"electrons_per_atom": 5.1, "centre_eV": -3.49, "lower_mark_eV": -4.7, "upper_mark_eV": -2.6}}, "shares_within_0.3_eV_of_the_valence_band_top_percent": {"Ce 4f": 97, "Ce 5d": 1, "O 2p": 1, "Se 4p": 1}, "shares_within_0.3_eV_of_the_conduction_band_bottom_percent": {"Ce 4f": 93, "Ce 5d": 5, "Se 4p": 1, "the rest": 1}, "shares_of_the_highest_filled_state_percent": {"Ce 4f": 94, "O 2p": 3, "Ce 5d": 2, "Se 4p": 1}, "shares_of_the_lowest_empty_state_percent": {"Ce 4f": 78, "Ce 5d": 18, "the rest": 4}}, "ground_state": {"method": "r²SCAN", "program": "our DFT code", "energy_above_hull_meV_per_atom": 0, "magnetic_order": "antiferromagnetic", "kind_of_order_is_decided_in_this_method": false}, "notes_on_the_results": {"notes": ["The remaining notes are on the crystal's structure and ground state.", "The magnetic order is undecided, since the states that were compared may fill their orbitals differently.", "In its magnetic order, a distortion shifts atoms by up to 0.01 Å, which is averaged out in the structure that is given."]}, "run_times": {"this_property": ["Our DFT code, r²SCAN single point with density of states (16 atoms, 112 k-points, 588-point k-mesh for the density of states, spin-polarised): 4.9 min on 16 vCPUs (Intel Xeon)."]}}